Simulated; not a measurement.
{"formula": "Li2SrCdCl6", "space_group": "C2/c", "property": "electric field gradients and quadrupole couplings", "method": {"name": "r²SCAN+rVV10", "program": "dft", "known_error": "In our tests on 74 crystals, 83 quadrupole couplings of various elements lay typically 10% from the measured ones, and within 25% four times in five, though small ones can be far off."}, "notes": ["The gradients are for atoms at rest. Vzz is the tensor's principal value of largest size. A coupling is the size of eQVzz/h, for the isotope's tabulated quadrupole moment Q (Stone, IAEA, INDC(NDS)-0833, 2021). A site's number counts its element's sites in the structure's order.", "The remaining notes are on the crystal's structure and ground state.", "The gap of a halide in r²SCAN+rVV10 is typically 25 to 35% too narrow, by our tests."], "structure": {"cell": {"a": 12.127, "b": 11.896, "c": 7.016, "beta": 100.7}, "sites": [["Li", "8f", 0.1774, 0.0813, 0.2998], ["Sr", "4e", 0, 0.4002, 0.25], ["Cd", "4e", 0, 0.7877, 0.25], ["Cl", "8f", 0.1223, 0.2342, 0.0898], ["Cl", "8f", 0.1201, 0.4026, 0.6447], ["Cl", "8f", 0.1395, 0.084, 0.6193]], "relaxed_in": "r²SCAN+rVV10", "starting_structure": "a calculated one from the Alexandria database"}, "values": {"sites": {"Li": {"Vzz_1e21_V_per_m2": 0.058, "asymmetry": 0.73, "isotope": "7Li", "quadrupole_coupling_size_MHz": 0.056, "highest_NQR_line_MHz": 0.031}, "Sr": {"Vzz_1e21_V_per_m2": 3.43, "asymmetry": 0.2, "isotope": "87Sr", "quadrupole_coupling_size_MHz": 25.3, "highest_NQR_line_MHz": 4.2}, "Cd": {"Vzz_1e21_V_per_m2": 5.53, "asymmetry": 0.79}, "Cl1": {"Vzz_1e21_V_per_m2": 7.75, "asymmetry": 0.57, "Vzz_axis": "towards a neighbouring Cd", "isotope": "35Cl", "quadrupole_coupling_size_MHz": 15.3, "highest_NQR_line_MHz": 8.06}, "Cl2": {"Vzz_1e21_V_per_m2": 2.24, "asymmetry": 0.67, "Vzz_axis": "at 53° to its shortest bond (to Li)", "isotope": "35Cl", "quadrupole_coupling_size_MHz": 4.42, "highest_NQR_line_MHz": 2.37}, "Cl3": {"Vzz_1e21_V_per_m2": 7.76, "asymmetry": 0.8, "Vzz_axis": "towards a neighbouring Cd", "isotope": "35Cl", "quadrupole_coupling_size_MHz": 15.3, "highest_NQR_line_MHz": 8.45}}}, "ground_state": {"method": "r²SCAN+rVV10", "program": "dft", "energy_above_hull_meV_per_atom": 63, "magnetic_order": "none"}, "notes_on_the_results": {"notes": ["By Löwdin's projections, Cl1's p orbital along the axis of Vzz holds 1.82 electrons, and the two across it 1.90 each on average; Cl2's p orbital along the axis of Vzz holds 1.86 electrons, and the two across it 1.86 each on average; Cl3's p orbital along the axis of Vzz holds 1.85 electrons, and the two across it 1.94 each on average. These counts move charge from anions to cations, so they compare only between sites with like neighbours, and to about 0.03 electron. In our tests an imbalance of under 0.2 electron followed the gradient poorly."]}, "run_times": {"this_property": ["r²SCAN+rVV10 single point with electric field gradients (20 atoms, 90 k-points): 14 s on 16 vCPUs (Intel Xeon).", "r²SCAN+rVV10 single point (20 atoms, 90 k-points): 57 s on 16 vCPUs (Intel Xeon).", "Together these used 19 vCPU-minutes."]}}